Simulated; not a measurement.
{"formula": "RbAuSeS2", "space_group": "C2/c", "property": "electric field gradients and quadrupole couplings", "method": {"name": "r²SCAN+rVV10", "program": "dft", "known_error": "These runs use's own PAW data, which differ from the ground state's."}, "notes": ["The gradients are for atoms at rest. Vzz is the tensor's principal value of largest size. A coupling is the size of eQVzz/h, for the isotope's tabulated quadrupole moment Q (Stone, IAEA, INDC(NDS)-0833, 2021).", "Spin–orbit coupling is left out, which can move the gradients at and beside Au. In our tests it moved some heavy elements' by next to nothing, and Bi's in Bi₂Se₃ by over half.", "The remaining notes are on the crystal's structure and ground state.", "The gap in r²SCAN+rVV10 is typically 20 to 30% too narrow, by our tests."], "values": {"sites": {"Rb": {"Vzz_1e21_V_per_m2": 2.46, "asymmetry": 0.4, "isotope": "87Rb", "quadrupole_coupling_size_MHz": 7.94, "highest_NQR_line_MHz": 4.08}, "Au": {"Vzz_1e21_V_per_m2": -54.7, "asymmetry": 0.05, "Vzz_axis": "towards a neighbouring S", "isotope": "197Au", "quadrupole_coupling_size_MHz": 724, "highest_NQR_line_MHz": 362}, "Se": {"Vzz_1e21_V_per_m2": -65.2, "asymmetry": 0.34}, "S": {"Vzz_1e21_V_per_m2": 21.5, "asymmetry": 0.62, "isotope": "33S", "quadrupole_coupling_size_MHz": 36.0, "highest_NQR_line_MHz": 19.1}}}, "structure": {"cell": {"a": 6.395, "b": 12.402, "c": 7.223, "beta": 106.45}, "sites": [["Rb", "4e", 0, 0.144, 0.25], ["Au", "4e", 0, 0.4225, 0.25], ["Se", "4e", 0, 0.8006, 0.25], ["S", "8f", 0.2431, 0.4121, 0.07]], "relaxed_in": "r²SCAN+rVV10", "starting_structure": "a calculated one, made by putting other elements into a structure from the Materials Project or the Crystallography Open Database and relaxing it with the learned potential PET-OMat"}, "ground_state": {"method": "r²SCAN+rVV10", "program": "dft", "energy_above_hull_meV_per_atom": 32, "magnetic_order": "none"}, "notes_on_the_results": {"notes": ["By Löwdin's projections in the DFT code, Au's d orbitals hold 9.65 electrons, and dxy + dx²−y² − (dxz + dyz)/2 − dz² is +0.27, with z along the axis of Vzz. These counts move charge from anions to cations, so they compare only between sites with like neighbours, and to about 0.03 electron. A positive imbalance makes Vzz more positive, but uneven p orbitals, which aren't counted, often outweigh it.", "The gradient at Au is less sure than the known error says. Those of linear gold(I) were 11 to 38% too small, and those of square-planar gold(III) up to 1.9 mm/s off, most of all where the measured one is near zero."]}, "run_times": {"this_property": ["r²SCAN+rVV10 single point with electric field gradients (10 atoms, 180 k-points): 40 s on 4 vCPUs (Intel Xeon).", "r²SCAN+rVV10 single point (10 atoms, 180 k-points): 13 s on 16 vCPUs (Intel Xeon).", "Together these used 6.1 vCPU-minutes."]}}